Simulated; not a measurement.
{"formula": "Cs4TlCa3Br12", "space_group": "Im-3m", "property": "refractive index and optical absorption", "method": {"name": "r²SCAN+rVV10 by independent particles, moved to HSE06's gap, without excitons, local fields, phonons or spin–orbit coupling", "program": "dft", "known_error": "We have no test on magnets, and in our tests on 54 other crystals with direct gaps over 1.2 eV, it missed the refractive index measured below the gap by 3% on average."}, "notes": ["The onsets share the error of HSE06's gap. We have no test on such magnets, and in our tests on 44 magnetic insulators of 3d metals HSE06 missed the measured gap by 0.7 eV on average.", "The remaining notes are on the crystal's structure and ground state.", "r²SCAN+rVV10 can choose the wrong magnetic order, or give one to a crystal that really has none."], "caution": "Some of these results are doubtful; see the notes after them.", "structure": {"cell": {"a": 11.383}, "sites": [["Cs", "8c", 0.25, 0.25, 0.25], ["Tl", "2a", 0, 0, 0], ["Ca", "6b", 0, 0.5, 0.5], ["Br", "12d", 0.25, 0, 0.5], ["Br", "12e", 0.2533, 0, 0]], "relaxed_in": "r²SCAN+rVV10", "starting_structure": "a calculated one from the Alexandria database"}, "values": {"refractive_index_at_long_wavelengths": 2.03, "electronic_permittivity": 4.11, "refractive_index_at_589_nm": 1.94, "abbe_number": null, "onset_of_direct_absorption_at_1_per_μm_eV": 0.82, "onset_above_band_gap_eV": 0.19, "onset_of_direct_absorption_at_10_per_μm_eV": 0.82, "direct_absorption_at_589_nm_per_μm": 0.023, "efficiency_of_an_ideal_solar_cell_0.5_μm_thick_by_direct_absorption_percent": 3.3}, "ground_state": {"method": "r²SCAN+rVV10", "program": "dft", "energy_above_hull_meV_per_atom": 40, "magnetic_order": "antiferromagnetic", "kind_of_order_is_decided_in_this_method": false}, "notes_on_the_results": {"notes": ["Every transition is moved up by 0.43 eV, which makes the least direct gap 0.82 eV, as in HSE06. The band gap in HSE06 is 0.63 eV, and without phonons nothing is absorbed between the two. The calculated cell, of 40 atoms, is nearly 8 copies of a smaller one, whose bands it folds together, so the least direct gap here may be an indirect gap of that smaller cell.", "The transition across r²SCAN+rVV10's least direct gap is weak: its Kane energy 2|p|²/m is 0.22 eV, as a mean over polarisations. No transition at that point up to 3.0 eV higher has a mean Kane energy of 1 eV. But absorption is strong just above that gap, so the transition across the least direct gap doesn't describe the edge.", "Some polarisation reaches 1 per μm at 0.82 eV, but from 0.99 to 2.22 eV none does, and only at 2.25 eV do they all. In between, the strongest absorption falls back to 0.00 per μm, at 1.14 eV.", "Up to 8 eV, the mean ε₂, smoothed by 0.1 eV, has 5 peaks, of which the lowest in energy and the most prominent are 1.2 at 2.4 eV, 1.5 at 4.0 eV, 5.6 at 6.8 eV and 4.7 at 7.7 eV.", "Light of 589 nm lies above the direct gap, so the index there is the real part of a complex one, which we haven't tested and which can change fast with the wavelength. The mean index doesn't rise from 656 nm to 486, where it is 1.86 and 1.64, so it has no Abbe number.", "Sunlight (AM1.5G) offers 61.3 mA/cm² above the band gap of 0.63 eV, of which a film 500 nm thick on a mirror, with no reflection at its front, absorbs 11.5 by direct transitions. With only the radiative loss of a perfect absorber with that gap, a film's efficiency would be 3.3%. That is as uncertain as the absorption near the edge.", "The shift exceeds the gap that it corrects, so the strength of the absorption near the edge is uncertain. Where that absorption is strong, the index is uncertain too, even at long wavelengths. In a magnet one shift for all transitions is crude, and those within an ion's own shell, which colour many such crystals, are missing. Its magnetic order, with its orbitals, has less symmetry than the given structure, and so adds to any difference between polarisations. Domains, or warmth, would average that part out. If p, d or f levels of Tl form a band edge, spin–orbit coupling mixes them, which can brighten a weak or forbidden transition, though not one that parity forbids, and can shrink the spread between polarisations.", "The order of its spins splits polarisations that the given structure makes alike, so the spread of the onsets is unsure, and the birefringence may owe something to that order.", "A weaker band lies below the main absorption, and the onset at 1 per μm may be either's.", "The remaining notes are on the crystal's structure and ground state.", "The ground state's band edges weren't searched for again with spin–orbit coupling, so its gap with that may be too wide.", "In r²SCAN+rVV10, a gap as narrow as this crystal's is often half the real one, or less.", "By the formula's charges, its Tl has a partly filled s shell, so in the real crystal those ions may split into two valences, and have no moments. In our tests the lowest forms of BaBiO₃, SrBiO₃ and BiO₂ had two Bi sites and no moments."]}, "run_times": {"this_property": ["HSE06 single point with band energies, 4 runs (40 atoms, 3 k-points, spin-polarised): from 3.4 min (bands at 7 k-points) to 11 min (bands at 21 k-points) on 32 vCPUs (Intel Xeon), summing to 30 min.", "r²SCAN+rVV10 single point with independent-particle optics (40 atoms, 108 k-points, 440 bands, k·p interpolation between the k-points, spin-polarised): 10 min on 16 vCPUs (Intel Xeon).", "r²SCAN+rVV10 single point with independent-particle optics (40 atoms, 108 k-points, 1 k-point for the optics, 84 empty bands, spin-polarised): 7.0 min on 16 vCPUs (Intel Xeon).", "Together these used 21 vCPU-hours."]}}